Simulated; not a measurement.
{"formula": "Ta2Nb", "space_group": "I4/mmm", "property": "optical response and colour of a metal", "method": {"name": "r²SCAN", "program": "dft", "known_error": "In our tests on 21 metals, its reflectance near 633 nm missed the measured one by 4 percentage points in the median, but by 19 to 28 in copper, TiN and AuAl₂, and in an earlier test by 38 in VN."}, "notes": ["The spectrum is that of independent particles, without local fields or spin–orbit coupling. The free electrons' damping isn't calculated, but taken as 0.1 eV. The transitions between bands are smeared by 0.1 eV, and their lifetimes, which would smooth peaks and dips, are left out.", "A reflectance is a flat surface's at normal incidence, and the colour is that of its mirror reflection in daylight. They and ε are means over polarisations. The film is free-standing and has that mean ε, and the sunlight is AM1.5G. The sphere is far smaller than the wavelength, and a value for a range is a mean over photon energy. The dip is the lowest clear local minimum from 390 to 750 nm, and its place is only rough.", "The lowest plasmon is taken as the first energy at which ε₁ rises through zero with an ε₂ under 2, or under 5 if that zero is sharp. The strongest peak of energy loss can lie far higher. Over 8 eV ε₁ often grazes zero, so the plasmon can be many eV wide, and another zero could have counted. Its energy hasn't been tested against measurement."], "caution": "The crystal's structure or ground state is in some doubt; see the notes after the results.", "values": {"unscreened_plasma_energy_of_free_electrons_eV": 8.3, "least_unscreened_plasma_energy_over_polarisations_eV": 7.71, "polarisation_of_plasmon_and_onset": "across c", "lowest_plasmon_eV": 13.78, "interband_onset_eV": null, "reflectance_percent": {"450 nm": 46, "550 nm": 41, "633 nm": 50, "650 nm": 55}, "permittivity_at_633_nm": {"ε1": -3.3, "ε2": 8.6}, "dip_in_reflectance": {"wavelength_nm": 570, "reflectance_percent": 40}, "interband_ε2": {"0.5 eV": 27, "0.75 eV": 9.3, "1 eV": 7.4, "1.25 eV": 8.5, "1.5 eV": 8.6, "2 eV": 8.0, "3 eV": 17, "5 eV": 19}, "plasmonic_quality_−ε1/ε2_at_633_nm": 0.38, "colour_CIELAB": {"L*": 71, "a*": 6, "b*": -4, "C*": 7}, "sunlight_absorbed_by_an_opaque_piece_percent": 32, "daylight_through_a_10_nm_film_percent": 37, "width_of_hyperbolic_range_eV": 0.0, "absorption_of_a_small_sphere_in_water_um2_per_um3": {"400 to 700 nm": 17, "700 to 1350 nm": 3.9}, "mean_interband_ε2_from_800_to_2500_nm": 10}, "structure": {"cell": {"a": 3.302, "c": 9.921}, "sites": [["Ta", "4e", 0, 0, 0.3348], ["Nb", "2a", 0, 0, 0]], "relaxed_in": "r²SCAN", "starting_structure": "a calculated one from the Open Quantum Materials Database"}, "ground_state": {"method": "r²SCAN", "program": "dft", "energy_above_hull_meV_per_atom": 8, "magnetic_order": "none"}, "notes_on_the_results": {"notes": ["The free electrons' plasma energy is 8.30 eV (8.6 across c and 7.7 along c). The plasmon is given for light polarised across c, where the crystal conducts best. That polarisation's ε₁ first rises through zero at 2.08 eV, but with an ε₂ of 9.5 that is too damped to count as a plasmon. The lowest zero that is sharp, or has little loss, is the plasmon at 13.78 eV.", "Up to 8 eV, the mean ε₂ of the transitions between bands has local peaks of 18 at 3.2 eV and 21 at 5.4 eV. For light polarised across c, the ε₂ of the transitions between bands is already over 1 at 0.3 eV, the lowest energy that is looked at, so no onset is given. A clear window, in which it stays under 1 just above the plasmon, is looked for only where the plasmon lies under 5 eV.", "Between 0.5 and 5 eV, a small sphere of it in water absorbs with its most prominent peak at 1.95 eV, where its cross-section for each volume is 24 μm² per μm³ and ε is −3.8 + 8.4i for the polarisation that absorbs most. The sphere's plasmon needs ε₁ near −3.5 and a small ε₂.", "From 3.53 eV to 3.73 eV, ε₁ is negative for one polarisation and positive for another, and that is the widest of several such stretches. But to count as hyperbolic it has to be larger in size than ε₂ in both, and no such range is 0.05 eV wide. Within that stretch it comes nearest at 3.64 eV, where ε is −0.04 + 15i across c and 0.35 + 15i along c.", "The remaining notes are on the crystal's structure and ground state.", "Another structure of this formula, one from OQMD in space group P-3m1, lies 8 meV per atom below the crystal."]}, "run_times": {"this_property": ["r²SCAN single point with independent-particle optics (3 atoms, 972 k-points, 486-point k-mesh for the optics, 53 bands, k·p interpolation between the k-points): 29 s on 4 vCPUs (AMD EPYC)."]}}